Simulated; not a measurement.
{"formula": "CsLi2ScI6", "space_group": "R-3", "property": "spin–orbit splittings at the band edges", "method": {"name": "r²SCAN with spin–orbit coupling", "program": "dft", "known_error": "In our tests on 11 semiconductors with no atom heavier than tellurium, r²SCAN's split-off energies were typically 5% under the measured ones (in Carrier and Wei, arXiv:cond-mat/0403409), while its gaps are usually too narrow, and its spin splittings have had only one test against measurement (Sakano et al., arXiv:1205.3005)."}, "notes": ["The bands, and so the gap, were made self-consistent with spin–orbit coupling, with no atom moved.", "The crystal has an inversion, which with time reversal keeps every level twofold, so no band's spins are split.", "Coordinates of k are in the reciprocal axes of the conventional cell.", "The remaining notes are on the crystal's structure and ground state.", "The gap of a halide in r²SCAN+rVV10 is typically 25 to 35% too narrow, by our tests.", "With spin–orbit coupling a gap in r²SCAN+rVV10 is usually too narrow, so it needn't be nearer the real one than the gap without."], "caution": "Some of these results are doubtful; see the notes after them.", "values": {"r²SCAN_gap_without_the_coupling_eV": 2.69, "r²SCAN_gap_with_the_coupling_eV": 2.35, "valence_top_at": "Γ", "conduction_bottom_at": "zone-boundary point k = (0, 0.5, 1)", "valence_spin_splitting_meV": 0, "valence_spin_splitting_coefficient_α_eV_Å": 0, "conduction_spin_splitting_meV": 0, "conduction_spin_splitting_coefficient_α_eV_Å": 0}, "structure": {"cell": {"a": 7.321, "c": 27.101}, "sites": [["Cs", "3a", 0, 0, 0], ["Li", "6c", 0, 0, 0.1669], ["Sc", "3b", 0, 0, 0.5], ["I", "18f", 0.0067, 0.3264, 0.4387]], "relaxed_in": "r²SCAN+rVV10", "starting_structure": "a calculated one from the Alexandria database"}, "ground_state": {"method": "r²SCAN+rVV10", "program": "dft", "energy_above_hull_meV_per_atom": 41, "magnetic_order": "none"}, "notes_on_the_results": {"notes": ["Without the coupling, the conduction edge at the zone-boundary point k = (0, 0.5, 1) has three levels within 169 meV. With it, the second pair of levels there lies 138 meV higher than the first, and the third 185 meV higher. The closest fit to one threefold level has a split-off energy of 55 meV, with the reverse of the coupling's sign in p orbitals. That doesn't count as a value, since unrelated levels can fit an energy so far under their spread by chance.", "Without the coupling, the valence edge isn't a threefold level that lies clear of the other bands, so it gets no split-off energy."]}, "run_times": {"this_property": ["r²SCAN single point, 2 runs (10 atoms): 8 s (25 k-points) and 13 s (100 k-points) on 4 vCPUs (Intel Xeon).", "r²SCAN single point with band energies (10 atoms, 25 k-points, bands at 51 k-points): 11 s on 16 vCPUs (Intel Xeon).", "r²SCAN single point with band energies, 2 runs (10 atoms, 25 k-points): 10 s (bands at 15 k-points) and 19 s (bands at 25 k-points) on 4 vCPUs (Intel Xeon).", "r²SCAN+SOC single point with band energies (10 atoms, 25 k-points, with a search for the band edges over many further k-points): 15 s on 16 vCPUs (Intel Xeon).", "Together these used 10 vCPU-minutes."]}}